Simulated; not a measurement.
{"formula": "Y4GeSbTe2", "space_group": "P2/m", "property": "Bader charges", "method": {"name": "r²SCAN+rVV10, with Bader's analysis of the density", "program": "our DFT code", "known_error": "In our tests on over 100 crystals, our DFT code's and VASP's mean charges of an element differed by 0.01 e in the median, and by about 0.3 e at most, in perchlorates, where our DFT code's match a calculation with all the electrons."}, "notes": ["Sites are numbered by element in the order of the structure's list, and are given only where an element's atoms differ by 0.05 e or more.", "A Bader charge is not an oxidation state: in a salt it's usually smaller, and in an alloy it also counts how the atoms share the space.", "Our own script averages the atoms' charges, and gives any maximum of the density on a bond between two like atoms of a non-metal or metalloid to those atoms.", "Electrons between the atoms, as in an electride, count as an atom's unless the density has a maximum there.", "The values leave out spin–orbit coupling."], "structure": {"cell": {"a": 7.473, "b": 4.291, "c": 7.508, "beta": 109.31}, "sites": [["Y", "2m", 0.2426, 0, 0.7703], ["Y", "2n", 0.23, 0.5, 0.2244], ["Ge", "1a", 0, 0, 0], ["Sb", "1e", 0.5, 0.5, 0], ["Te", "1f", 0, 0.5, 0.5], ["Te", "1g", 0.5, 0, 0.5]], "relaxed_in": "r²SCAN+rVV10", "starting_structure": "a calculated one from the Alexandria database"}, "values": {"mean_charges_e": {"Y": 1.72, "Ge": -2.16, "Sb": -1.83, "Te": -1.44}, "charges_of_unlike_sites_e": {"Te1": -1.47, "Te2": -1.42}, "mean_basin_volumes_Å3": {"Y": 16.8, "Ge": 36.5, "Sb": 40.7, "Te": 41.4}}, "ground_state": {"method": "r²SCAN+rVV10", "program": "our DFT code", "energy_above_hull_meV_per_atom": 6, "magnetic_order": "none"}, "run_times": {"this_property": ["Our DFT code, r²SCAN+rVV10 single point with Bader charges (8 atoms, 384 k-points): 15 s on 16 vCPUs (AMD EPYC)."]}}